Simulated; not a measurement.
{"formula": "MgCoRhSn", "space_group": "F-43m", "property": "magnetic moments under pressure", "method": {"name": "r²SCAN, from cells of slightly less and more volume with the shape and atoms relaxed, at 0 K", "program": "dft", "known_error": "In our tests of r²SCAN on three strongly magnetic metals, the net moment's fall with pressure was within 12% of the measured one in two of them, but three times too small in YFe₂, and in 29 crystals whose d ln m/d ln V was 1 or more, another meta-GGA found no magnetic order in half, and typically differed by a factor of two in the rest."}, "notes": ["The values leave out spin–orbit coupling.", "The remaining notes are on the crystal's structure and ground state.", "r²SCAN puts the magnetic metals Cr, Fe and Co too low in energy beside many of their compounds, so one that has been made can seem unstable, most of all where that element is among its competing phases.", "r²SCAN can give a metal moments that are too large, or that the real one lacks, and can choose the wrong order."], "caution": "The crystal's structure or ground state is in some doubt; see the notes after the results.", "values": {"log_moment_slope_with_log_volume": 1.39, "hydrostatic_bulk_modulus_GPa": 133}, "structure": {"cell": {"a": 6.231}, "sites": [["Mg", "4a", 0, 0, 0], ["Co", "4c", 0.25, 0.25, 0.25], ["Rh", "4d", 0.75, 0.75, 0.75], ["Sn", "4b", 0.5, 0.5, 0.5]], "relaxed_in": "r²SCAN", "starting_structure": "a calculated one from the Open Quantum Materials Database"}, "ground_state": {"method": "r²SCAN", "program": "dft", "energy_above_hull_meV_per_atom": 60, "magnetic_order": "antiferromagnetic"}, "notes_on_the_results": {"notes": ["With 2% less and more volume (steps of 0.02 in ln V), and the shape and atoms relaxed, in the same magnetic order, the pressure changes by +2.78 and −2.53 GPa, which is a bulk modulus of 133 GPa.", "The integral of the spin density's size, which is 0.46 μB per atom, changes by −2.88% when squeezed and by +2.69% when stretched, so d ln m/d ln V is 1.39.", "The remaining notes are on the crystal's structure and ground state.", "In its magnetic order, a distortion strains the crystal by up to 1.4%, which is averaged out in the structure that is given."]}, "run_times": {"this_property": ["r²SCAN relaxation in a fixed cell, 7 runs (16 atoms, 392 k-points, spin-polarised, 1 step): 29 to 40 s each on 16 vCPUs (AMD EPYC), summing to 4.2 min."]}}